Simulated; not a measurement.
{"formula": "LiCdBO3", "space_group": "P-6", "property": "Seebeck coefficient against doping and temperature", "of": {"carriers": "electrons"}, "method": {"name": "Boltzmann equation at a constant relaxation time, on HSE06's bands with spin–orbit coupling, as our own script fitted them to its levels and r²SCAN's", "program": "The DFT code and BoltzTraP2 26.3.1", "known_error": "In our only tests with gaps over 1 eV in r²SCAN, on three oxides and TiCoSb, whose gaps reach 2.2 eV, it fell short of all 14 measured coefficients, typically by a third."}, "notes": ["BoltzTraP2 interpolated the bands from 68 k-points that symmetry leaves distinct, and misses further points near the edges by about 1 meV.", "Each mass is that of one parabolic band with as many electrons and the same conductivity or Seebeck coefficient.", "The values without an axis are for grains of all orientations side by side.", "While one sign of carrier conducts, the coefficient depends on how the relaxation time changes with energy, and not on its length. The second set of values has scattering in proportion to the density of states, which in doped crystals missed measurements by more, nearly always falling short, and sometimes had the wrong sign.", "The highest power factor is sought among the dopings of 10¹⁷ to 10²¹ per cm³ that give the coefficient the carriers' own sign, and leave the Fermi level within 0.5 eV of the gap.", "Doping only moves the Fermi level in the static crystal's bands, which is crude at 10²¹ per cm³. Phonon drag and polarons are left out, and whether the crystal can be so doped or so heated isn't calculated.", "The remaining notes are on the crystal's structure and ground state.", "The gap in r²SCAN is typically 20 to 30% too narrow, by our tests."], "caution": "Some of these results are doubtful; see the notes after them.", "structure": {"cell": {"a": 8.312, "c": 3.255}, "sites": [["Li", "3j", 0.3832, 0.0413, 0], ["Cd", "3k", 0.0302, 0.7027, 0.5], ["B", "1a", 0, 0, 0], ["B", "1c", "1/3", "2/3", 0], ["B", "1f", "2/3", "1/3", 0.5], ["O", "3j", 0.1915, 0.1055, 0], ["O", "3j", 0.2276, 0.4755, 0], ["O", "3k", 0.5402, 0.1446, 0.5]], "relaxed_in": "r²SCAN", "starting_structure": "a measured one from the Crystallography Open Database"}, "values": {"net_doping_per_cm3": [1e+18, 1e+19, 1e+20, 1e+21], "seebeck_coefficient_microvolt_per_K": {"300 K": [-402, -212, -67, null], "600 K": [-492, -297, -123, null], "900 K": [-546, -349, -165, null]}, "seebeck_coefficient_with_scattering_by_density_of_states_microvolt_per_K": {"300 K": [-353, -169, -44, null], "600 K": [-444, -250, -86, null], "900 K": [-496, -300, -122, null]}, "seebeck_coefficient_by_axis_microvolt_per_K": {"a": {"300 K": [-402, -211, -67, null], "600 K": [-492, -296, -122, null], "900 K": [-545, -348, -164, null]}, "c": {"300 K": [-403, -213, -68, null], "600 K": [-494, -298, -124, null], "900 K": [-547, -350, -166, null]}}, "conductivity_over_relaxation_time_1e18_per_ohm_m_s": {"300 K": [0.057, 0.57, 5.5, null], "600 K": [0.056, 0.56, 5.4, null], "900 K": [0.054, 0.54, 5.3, null]}, "conductivity_over_relaxation_time_by_axis_1e18_per_ohm_m_s": {"a": {"300 K": [0.051, 0.5, 4.9, null], "600 K": [0.049, 0.49, 4.8, null], "900 K": [0.048, 0.48, 4.7, null]}, "c": {"300 K": [0.07, 0.69, 6.8, null], "600 K": [0.069, 0.68, 6.7, null], "900 K": [0.067, 0.67, 6.6, null]}}, "fermi_level_above_the_conduction_band_bottom_eV": {"300 K": [-0.06, 0.01, 0.15, null], "600 K": [-0.17, -0.04, 0.14, null], "900 K": [-0.3, -0.11, 0.11, null]}, "conductivity_mass_in_electron_masses": {"300 K": [0.49, 0.5, 0.51, null], "600 K": [0.51, 0.51, 0.52, null], "900 K": [0.52, 0.52, 0.53, null]}, "seebeck_mass_in_electron_masses": {"300 K": [0.49, 0.49, 0.5, null], "600 K": [0.5, 0.5, 0.5, null], "900 K": [0.5, 0.5, 0.51, null]}, "highest_power_factor_over_relaxation_time_1e10_W_per_m_K2_s": {"300 K": 3.0, "600 K": 8.2, "900 K": 15}, "doping_at_that_power_factor_per_cm3": {"300 K": 3e+19, "600 K": 8e+19, "900 K": 2e+20}, "seebeck_coefficient_at_that_power_factor_microvolt_per_K": {"300 K": -129, "600 K": -135, "900 K": -132}, "gap_of_these_bands_eV": 3.89}, "ground_state": {"method": "r²SCAN", "program": "dft", "energy_above_hull_meV_per_atom": 0, "magnetic_order": "none"}, "notes_on_the_results": {"notes": ["The bands are r²SCAN's, corrected by a fit to HSE06's own levels at 36 k-points. Near the edges the fit misses a point that is left out of it by about 5 meV, on average.", "The bands have a gap of 3.89 eV, against a gap of 2.73 eV in r²SCAN with spin–orbit coupling.", "Within 0.3 eV of their bottom, the conduction bands have minima at Γ (one valley).", "A null Seebeck coefficient at one doping is where the Fermi level would lie over 0.5 eV beyond the gap, which wasn't calculated."]}, "run_times": {"this_property": ["r²SCAN+SOC single point with band energies, 5 runs (18 atoms, 63 k-points): from 8 s (bands at 3 k-points) to 22 s (bands at 58 k-points) on 16 vCPUs (AMD EPYC), summing to 64 s.", "Gaussian-process model of a hybrid's correction to the bands, 3 runs: 1 s each on 4 vCPUs (Intel Xeon), summing to 3 s.", "HSE06+SOC single point with band energies, 2 runs (18 atoms, 20 k-points, light settings): 3.2 min (bands at 12 k-points) and 4.0 min (bands at 18 k-points) on 16 vCPUs (AMD EPYC).", "BoltzTraP2, band interpolation and Boltzmann transport (18 atoms, 18 bands, 68 irreducible k-points): 6 s on 4 vCPUs (Intel Xeon).", "BoltzTraP2, band interpolation and search for valleys (18 atoms, 18 bands, 68 irreducible k-points): 2 s on 4 vCPUs (Intel Xeon).", "Together these used 2.2 vCPU-hours."]}}